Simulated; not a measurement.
{"formula": "Sn2Ta2O7", "space_group": "Fd-3m", "property": "relaxed structure and ground state", "method": {"name": "rev-vdW-DF2", "program": "VASP 6.6.1", "in_general": "The crystal is relaxed with density functional theory in VASP, a plane-wave PAW code, using rev-vdW-DF2, a nonlocal van der Waals functional, with spin. DFT starts from a learned potential's guess (PET-MAD or PET-OMat) where that lies near the starting structure, and from the starting structure too where the guess goes far. A few collinear magnetic orders are tried wherever a moment survives, and the relaxation keeps the starting symmetry unless such an order lowers it. All this is at 0 K, for perfectly ordered crystals, without zero-point energy, spin–orbit coupling or a Hubbard U. VASP gives the energies, forces and stresses, and our own optimiser moves the atoms and the cell, with the stress corrected for the finite cutoff."}, "values": {"volume_Å3_per_atom": 13.8, "density_g_per_cm3": 7.78, "formation_energy_eV_per_atom": -2.372, "band_gap_eV": 1.52, "least_direct_gap_eV": 1.65, "magnetic_order": "none"}, "structure": {"origin_choice": 2, "cell": {"a": 10.668}, "sites": [["Sn", "16c", 0, 0, 0], ["Ta", "16d", 0.5, 0.5, 0.5], ["O", "8a", 0.125, 0.125, 0.125], ["O", "48f", 0.4375, 0.125, 0.125]], "relaxed_in": "rev-vdW-DF2", "starting_structure": "a calculated one from the Materials Project", "before_relaxation": {"space_group": "Fd-3m", "origin_choice": 2, "cell": {"a": 10.729}, "sites": [["Sn", "16c", 0, 0, 0], ["Ta", "16d", 0.5, 0.5, 0.5], ["O", "8a", 0.125, 0.125, 0.125], ["O", "48f", 0.438, 0.125, 0.125]]}}, "notes_on_the_results": {"notes": ["Relaxed Sn₂Ta₂O₇: space group Fd-3m, 22 atoms in the primitive cell, 13.80 Å³ per atom, 7.78 g/cm³", "Neighbours: Sn has 8 O (2 at 2.31 and 6 at 2.75 Å, the nearest two 180° apart). Ta has 6 O at 2.00 Å [TaO₆ octahedron]. O1 has 4 Sn at 2.31 Å. O2 has 2 Ta at 2.00 Å (141° apart) and 2 Sn at 2.75 Å. The shortest Sn–Sn distance is 3.77 Å, Sn–Ta 3.77 Å and Ta–Ta 3.77 Å.", "Formation energy: −2.372 eV per atom, from grey Sn (space group Fd-3m), bcc Ta (space group Im-3m) and O₂ molecules.", "Magnetism: no moments survive from a start with parallel spins.", "Band gap (rev-vdW-DF2): 1.52 eV, indirect, from L to Γ. The least direct gap is 1.65 eV, at L."]}, "run_times": {"this_calculation": ["VASP, rev-vdW-DF2 single point, 2 runs (22 atoms): 88 s (4×4×4 k-mesh) and 2.8 min (16 k-points, spin-polarised, light settings) on 32 vCPUs (Intel Xeon).", "The learned potential PET-OMat, finite-difference Hessian to precondition DFT's relaxation (22 atoms): 14 s on 4 vCPUs (Intel Xeon).", "VASP, rev-vdW-DF2 relaxation (22 atoms, 16 k-points, 3 steps): 2.1 min on 32 vCPUs (Intel Xeon).", "VASP, rev-vdW-DF2 single point with band energies (22 atoms, 3×3×3 k-mesh, bands at 28 k-points): 3.7 min on 32 vCPUs (Intel Xeon).", "Together these used 5.4 vCPU-hours."]}}